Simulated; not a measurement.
{"property": "adsorption energy", "adsorbate": "GaMe3", "adsorbate_name": "trimethylgallium", "adsorbate_formula": "C3H9Ga", "surface": "bare θ-TaN(0001), ending in Ta", "series": ["Adsorption of the compounds MMe3 on bare θ-TaN(0001), ending in Ta, changing the central atom M", "Adsorption of GaMe3 on the bare close-packed faces of TiN, TaN and WC, changing the compound"], "definition": "The energy of the slab with one adsorbate, less those of the relaxed clean slab and the free adsorbate, so that a negative one means binding. It has no zero-point, thermal or spin–orbit term.", "method": "Plane-wave PAW DFT, with a dipole correction and Gaussian smearing of 0.2 eV, extrapolated to none. r²SCAN+rVV10 relaxed the slabs at a cutoff of 570 eV with a shifted 2×2 mesh, and their energies are single points with a shifted 3×3 mesh. rev-vdW-DF2 and vdW-DF2 each relaxed the lowest structure and its references again, with no search of its own (so a looser form may be lower in it) and with the slab scaled to its own lattice, at 510 eV (570 for vdW-DF2). The free adsorbate is in a box, at Γ with 0.01 eV of smearing, relaxed from a conformer that the learned potential OrbMol chose. The DFT code's cutoffs are the middle of a smooth edge, and its single points have its search for lower electronic states. The slab's runs have no spin.", "slab": "The slab was cut from the bulk crystal, with 7 atomic layers, and Ta outermost on both sides. The lowest 3 are held at the bulk's places. Its cell has 48 Ta and 36 N, and one adsorbate on one side, which is 1.12 per nm².", "search": "The learned potential PET-MAD with D3 and another learned potential proposed poses from 240 starts and 48 further moves. DFT took a few steps in 11 trials, and went on to relax 4. The search was for the whole molecule, and didn't look for its reactions, whose products may lie much lower. Starts were put in contact, so a barrier may lie between the gas and a structure here.", "known_errors": "Against 5 measured energies of small molecules on RuO₂, IrO₂ and TiN, r²SCAN+rVV10 failed our check. It missed them by 0.47 eV on average (41% of their mean), mostly binding too strongly. The other methods' errors in the energies were 31% in rev-vdW-DF2, 17% in vdW-DF2 and 36% in RPBE. None of those adsorbates had Ga. Against the RPA on its own structures, on Cu, Ru, Mo and TiN, r²SCAN+rVV10 bound molecules more strongly by 0.42 eV on average (44%, in 38 cases), and atoms and radicals by 0.45 eV (12%, in 17). rev-vdW-DF2 did so by 21% and 13%. In 70 random cases, two searches that were at least as thorough as this one differed by over 0.05 eV in five (by up to 1.2 eV, or about 50%), and in a sixth only one of them found a minimum with the molecule whole. So a lower structure is missed in a few per cent or more. In 25 cases, 1.3 to 2 times the area moved the energy by 0.02 eV on average (1%), and 0.19 at most. On ten metallic faces two more held layers moved CO's and O's energies by 0.06 eV on average (2%), and by 0.13 at most.", "notes": ["θ-TaN has the structure of WC, and isn't the usual hexagonal phase, ε. Barrier films are mostly cubic or amorphous.", "The energies here count from a higher, metastable form."], "adsorption_energy_eV": {"r²SCAN+rVV10": -2.54, "rev-vdW-DF2": -2.13, "vdW-DF2": -1.2}, "agreement": "The 3 functionals agree on the sign. They span 1.34 eV, or 53% of r²SCAN+rVV10's value.", "lower_product_from_another_start": {"about": "So in r²SCAN+rVV10 the whole adsorbate is at best metastable. The barrier to this wasn't calculated and may be high, and other products may lie lower.", "binding": "It is split into CH3Ga (bonded to the surface's Ta), CH2 (bonded to the surface's Ta), H (bonded to the surface's Ta) and CH3 (bonded to the surface's Ta). Within the adsorbate 2 Ga–C and 1 C–H bonds opened.", "energy_from_the_same_zero_eV": {"r²SCAN+rVV10": -6.36, "rev-vdW-DF2": -5.74, "vdW-DF2": -4.23}}, "log10_of_the_desorption_rate_per_s": {"about": "Only an estimate, which takes the binding energy for the barrier. Its prefactor of 1e16 per second is assumed, and could be off by two or three powers of ten. Each 0.1 eV of error in the energy is about another, and r²SCAN+rVV10 mostly binds too strongly, so the true rate is probably higher, and may lie outside the range. A reaction may come first.", "150 °C": {"r²SCAN+rVV10": -14, "range_over_the_functionals": [-14, 2]}, "300 °C": {"r²SCAN+rVV10": -6, "range_over_the_functionals": [-6, 5]}}, "in_r²SCAN+rVV10": {"geometry": {"about": "A bond here is a distance within 0.4 Å of the sum of two covalent radii, or 0.3 Å with H.", "binding": "Its Ga is bonded to 3 Ta of the surface; 2 of its C are each bonded to 1 Ta of the surface; 2 of its H are each bonded to 1 Ta of the surface.", "bonds_to_the_surface": {"adsorbate Ga (which had bonds to 3 C) to surface Ta (which had 3 N among its neighbours)": {"ang": [2.74, 2.75, 2.79], "bond_index_ICOBI": [0.3, 0.3, 0.4]}, "adsorbate C (which had bonds to 1 Ga and 3 H) to surface Ta (which had 3 N among its neighbours)": {"ang": [2.38, 2.38], "bond_index_ICOBI": [0.4, 0.4]}, "adsorbate H (which had bonds to 1 C) to surface Ta (which had 3 N among its neighbours)": {"ang": [2.08, 2.08], "bond_index_ICOBI": [0.1, 0.1]}}, "height_of_its_lowest_Ga_over_the_outermost_Ta_ang": 2.2, "its_most_changed_bonds_free_and_adsorbed_ang": {"Ga–C": [[1.96, 2.151], [1.96, 2.15], [1.96, 1.966]], "C–H": [[1.092, 1.164], [1.093, 1.163], [1.093, 1.09], [1.09, 1.093]]}, "angles_free_and_adsorbed_deg": {"at its bonded Ga": [[119.9, 120.0, 120.1], [103.7, 103.7, 104.1]]}, "largest_move_in_the_slab_but_for_H_ang": {"Ta": 0.1}, "shortest_distance_to_its_periodic_images_ang": 5.9}, "parts_of_the_energy_eV": {"straining_the_slab": 0.23, "straining_the_adsorbate": 1.87, "between_its_periodic_images_without_the_slab": -0.01, "joining_the_two_in_those_shapes": -4.63}, "rVV10's_term_within_the_whole_eV": -0.57, "bader_charges_e": {"net_on_the_adsorbate's_atoms": -0.86, "at_its_closest_bonds_before_and_after": {"adsorbate Ga (which had bonds to 3 C)": [1.31, 0.6], "adsorbate C (which had bonds to 1 Ga and 3 H)": [-0.41, -0.54], "adsorbate H (which had bonds to 1 C)": [-0.01, -0.08], "surface Ta (which had 3 N among its neighbours)": [0.79, 1.02]}}, "dipole_of_the_free_adsorbate_debye": 0.0, "work_function_clean_and_covered_eV": [5.23, 4.37], "d_band_centre_of_the_clean_site_from_the_fermi_level_eV": {"Ta": 1.42}, "other_relaxed_structures": [{"binding": "Its Ga is bonded to 3 Ta of the surface; 3 of its H are each bonded to 1 Ta of the surface; 3 of its C are each bonded to 1 Ta of the surface.", "closest_bonds": ["adsorbate Ga (which had bonds to 3 C) to surface Ta (which had 3 N among its neighbours), 2.73 Å", "adsorbate Ga (which had bonds to 3 C) to surface Ta (which had 3 N among its neighbours), 2.73 Å"], "energy_from_the_same_zero_eV": -2.5}], "structure": {"about": "In Å, from the slab's nearest atom, with z along the outward normal.", "cell_ang": [[10.15, 0.0, 0.0], [-5.075, 8.79, 0.0], [0.0, 0.0, 30.0]], "adsorbate": ["Ga 0.89 -1.51 2.11", "C 1.94 -1.51 3.77", "H 2.55 -2.42 3.82", "H 1.27 -1.49 4.63", "H 2.59 -0.64 3.80", "C -0.41 0.19 2.33", "H 0.19 0.76 3.05", "H -1.31 -0.18 2.82", "H -0.77 1.04 1.63", "C -0.42 -3.20 2.33", "H -0.77 -4.05 1.62", "H 0.18 -3.77 3.05", "H -1.33 -2.83 2.82"], "nearest_atoms_of_the_slab": ["Ta 0.00 0.00 0.00", "Ta 0.00 -3.01 0.00", "Ta -2.56 -4.45 -0.09", "Ta -2.56 1.45 -0.09", "Ta 0.04 -5.93 -0.10", "Ta 0.04 2.92 -0.10", "Ta 2.57 -1.50 -0.11", "Ta -2.59 -1.50 -0.11", "N -1.69 -2.97 -1.55", "N -1.69 -0.03 -1.55", "N 0.86 -4.43 -1.55", "N 0.86 1.43 -1.55", "N 0.85 -1.50 -1.52", "Ta 2.57 1.43 -0.11", "Ta 2.57 -4.44 -0.10", "N -1.68 -5.91 -1.56", "N -1.68 2.90 -1.56"]}}, "as_the_other_functionals_relaxed_it": {"rev-vdW-DF2": {"lattice_longer_by_percent": 0.3, "bond_from_its_Ga_to_Ta_ang": 2.76}, "vdW-DF2": {"lattice_longer_by_percent": 2.7, "bond_from_its_Ga_to_Ta_ang": 2.82}}, "orbital_levels_from_the_vacuum_eV": {"about": "An empty level within 1.2 eV of the vacuum is left out.", "r²SCAN+rVV10": {"free_adsorbate": {"highest_filled": -6.41}}}, "runs_below": "They are those on the slab with its adsorbate, and any that ran out of memory. The references' had like inputs, and are left out with their warnings. The first steps were stopped after six on purpose, which the DFT code can call a failure.", "run_times": ["relaxations with a learned potential, and not DFT (97 atoms): 39 s on one shared H100.", "search for poses with the learned potential PET-MAD-S 1.6.0 and D3 (97 atoms): 729 s on 16 vCPUs (Intel Xeon).", "r²SCAN+rVV10 first steps from several poses in the DFT code, 4 runs (97 atoms): 337 to 1,349 s each on 8 vCPUs (AMD EPYC).", "r²SCAN+rVV10 relaxation, 3 runs (97 atoms): 107 to 666 s each on 8 vCPUs (AMD EPYC).", "run in the DFT code that needed more memory, 2 runs: 706 to 762 s each on 8 vCPUs (AMD EPYC).", "r²SCAN+rVV10 single point (97 atoms): 466 s on 16 vCPUs (AMD EPYC).", "r²SCAN+rVV10 single point, 2 runs (97 atoms): 629 to 874 s each on 8 vCPUs (AMD EPYC).", "rev-vdW-DF2 relaxation, 2 runs (97 atoms): 176 to 342 s each on 8 vCPUs (AMD EPYC).", "rev-vdW-DF2 single point, 2 runs (97 atoms): 157 to 285 s each on 8 vCPUs (AMD EPYC, Intel Xeon).", "vdW-DF2 relaxation, 2 runs (97 atoms): 309 to 1,725 s each on 8 vCPUs (AMD EPYC, Intel Xeon).", "vdW-DF2 single point, 2 runs (97 atoms): 181 to 239 s each on 8 vCPUs (AMD EPYC)."]}